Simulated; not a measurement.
{"step": "O2* → 2 O*", "covered_by": "acac*, 3 in the cell, or 1.9 a nm²", "abbreviations": {"acac": "acetylacetonate, C5H7O2"}, "face": "Ir(111)", "about": "Part of a network of reactions for the thermal atomic layer deposition of Ir on itself. The slab was cut from the crystal at rev-vdW-DF2's lattice (a = 3.859 Å), and is 11.1 Å thick, with its lowest 67% of atoms held. In rev-vdW-DF2's tests of this slab with Cl, CO and an adatom, a finer k-mesh than the energies' moved an energy of adsorption by up to 0.02 eV (1.0%), a wider cell (where the site was the same) by 0.05 eV (2.3%), and more held layers by 0.06 eV (2.9%), where the percentages are of those energies' mean size.", "method": "Plane-wave PAW DFT in our DFT code. rev-vdW-DF2 made the structures and vibrations, from starts that learned potentials proposed, and r²SCAN+rVV10, optB88-vdW and RPBE are single points on those structures. optB88-vdW is close kin to rev-vdW-DF2, so their agreement shows little. RPBE has no dispersion, so it binds large fragments too weakly, to the slab and to each other. A star marks what is adsorbed. Energies are electronic, with no zero-point energy unless they say so. PET-MAD ran with D3 dispersion. The slab is Ir150, with its lowest 100 atoms held, in a cell of 1.61 nm² by 30 Å, with a dipole correction. Its k-mesh is 2×2 shifted for structures and 3×3 shifted for energies, which are extrapolated from a Gaussian smearing of 0.2 eV. Each energy had a search for lower electronic states. rev-vdW-DF2's also tested for a magnet, and the other methods have spin only where it found one. In a bond or a structure the slab's atoms are marked (s) and the layer's (l), and z is from the slab's highest atom under the layer alone. Atoms count as bonded within 1.22 times the sum of their covalent radii plus 0.1 Å, and hollows of different stacking aren't told apart. Wavenumbers are with the slab held still, so by the reduced mass the stretch of a bond to one of its atoms is too low, by up to about half where that atom is much the lighter. The layer is held still too, so the stretch of a heavy atom's bond to one of its light atoms can be several times too low. The layer's copies are spectators, and whatever the equation names is added to them. Every structure has that same count, which stay whole on the slab but are arranged anew, and its energy is taken against the layer alone, as its own search arranged it, which needn't be the lowest way. What is added can squeeze the spectators into the rest of a small cell, which can cost more than on a wide face at this coverage. Only a metal atom that is added, bare or in a complex, may bond to spectators, and not if one of its ligands is their like. Any other bond to one counts as another species, and so as another step. Whether such a layer would form, or last at a process's temperature, isn't tested here. Each reactant and product is at its lowest found, in a cell of its own with the whole layer. But O2* was sought by landing the free molecule, so a lower form may lie behind a barrier. A path may pass through such a form, and the values still count from the given one.", "the_layer_alone_in_rev-vdW-DF2": {"copies_by_their_bonds": {"C to 1 Ir (×2); O to 1 Ir (×2)": 3}}, "search": "The learned potential PET-MAD began 18 scans and 40 guesses with the bonds half made, tried tops in 64 further arrangements of the spectators, and refined the lowest. DFT tried 3 of its lowest paths, and a lower one may exist. Moves between sites, of the spectators too, are taken to be faster than the step.", "known_errors": ["Against 15 barriers of small molecules on Ru, Rh, Ir and NiAl, derived from measurements (three are those of functionals that match molecular beams, one of them RPBE), the mean absolute error was 0.41 eV (46% of the mean size) in rev-vdW-DF2, 0.50 (55%) in r²SCAN+rVV10, 0.35 (39%) in optB88-vdW and 0.16 (18%) in RPBE. On average rev-vdW-DF2 put the 7 from the gas 0.56 eV (77%) too low, the 5 splittings on the surface 0.29 eV (31%) too low and the 3 recombinations 0.28 eV (22%) too high. In rev-vdW-DF2, 29 differences between them of over 0.2 eV (0.87 on average) were 58% off, and 86% had the right sign. So rev-vdW-DF2 missed our pass mark (0.2 eV and 25%, with differences under 50% off and 85% right in sign). RPBE met it. Trends between faces are barely tested. No measured case had a halogen, a precursor or a large ligand, or was on Mo or a silicide.", "That check is of clean faces. Among spectators only two values were checked, water's binding among O on Ru and CO's barrier to burning among O on Rh (with 0.44 of a layer, against the measured 0.5), and the mean absolute error was 0.18 eV (20% of the mean size) in rev-vdW-DF2, 0.33 (37%) in r²SCAN+rVV10, 0.18 (21%) in optB88-vdW and 0.27 (30%) in RPBE. These are too few for a pass.", "A lower arrangement may exist. A fragment that is no step's reactant has seldom had such a start.", "Of 161 random states and tops on covered faces, a search twice as long from another seed found one lower by over 0.1 eV for 29 (18%), by 1.12 eV at most, and only a higher one for 25. It found one for 1 of the 2 that had none.", "In 14 random cases with no spin in the narrower cells, VASP's r²SCAN+rVV10 gave the saddles' heights over their two ends within 0.008 eV of this program's on average (1.0% of their mean size), and 0.04 eV at worst."], "outcome": "The top is a saddle that was converged on DFT's forces, with a negative curvature along its mode. DFT relaxations from its two sides gave the structures before and after it. Those could stop at 0.05 eV/Å, so either may be a shelf and no true minimum.", "top_above_the_reactants_eV": {"covered": {"rev-vdW-DF2": 0.34, "r²SCAN+rVV10": 0.49, "optB88-vdW": 0.3, "RPBE": -0.02, "range": "0.51 eV, 177% of their mean size (0.19 eV without RPBE)"}, "clean": {"rev-vdW-DF2": 0.13, "r²SCAN+rVV10": 0.22, "optB88-vdW": 0.1, "RPBE": 0.13}}, "top_above_the_free_molecule_eV": {"covered": {"rev-vdW-DF2": -1.55, "r²SCAN+rVV10": -1.38, "optB88-vdW": -1.61, "RPBE": -0.92, "range": "0.69 eV, 51% of their mean size (0.23 eV without RPBE)", "signs": "agree"}, "clean": {"rev-vdW-DF2": -1.46, "r²SCAN+rVV10": -1.32, "optB88-vdW": -1.51, "RPBE": -0.73}}, "top_above_the_products_eV": {"covered": {"rev-vdW-DF2": 2.44, "r²SCAN+rVV10": 2.7, "optB88-vdW": 2.4, "RPBE": 2.38, "range": "0.32 eV, 13% of their mean size (0.30 eV without RPBE)"}, "clean": {"rev-vdW-DF2": 2.5, "r²SCAN+rVV10": 2.8, "optB88-vdW": 2.47, "RPBE": 2.3}}, "reaction_energy_eV": {"covered": {"rev-vdW-DF2": -2.1, "r²SCAN+rVV10": -2.22, "optB88-vdW": -2.1, "RPBE": -2.39, "range": "0.29 eV, 13% of their mean size (0.12 eV without RPBE)", "signs": "agree"}, "clean": {"rev-vdW-DF2": -2.37, "r²SCAN+rVV10": -2.57, "optB88-vdW": -2.37, "RPBE": -2.16}}, "rise_of_the_top_from_the_clean_face_eV": {"rev-vdW-DF2": -0.09, "r²SCAN+rVV10": -0.06, "optB88-vdW": -0.11, "RPBE": -0.18, "range": "0.12 eV, 109% of their mean size (0.05 eV without RPBE)", "signs": "agree"}, "rates": {"about": "By transition-state theory, at kT/h over the highest in free energy of the top and the two sides, with no tunnelling, diffusion or count of equivalent paths. Where two fragments meet, a constant is per site, and is to be multiplied by both coverages. The adsorbate's atoms vibrate harmonically on a rigid slab, with imaginary modes and those under 50 cm⁻¹ raised to that, which understates the entropy of what is loosely bound. They leave out the layer's own vibrations and the entropy of its arrangements.", "°C": [200, 300, 400], "forward": {"rev-vdW-DF2_zero_point_change_to_the_top_eV": -0.03, "rev-vdW-DF2_prefactor_over_the_top_at_300_°C_per_s": "1.2e+13", "log10_rate_constant_per_s": {"rev-vdW-DF2": [9.8, 10.4, 10.8], "r²SCAN+rVV10": [8.2, 9.1, 9.7], "optB88-vdW": [10.2, 10.7, 11.1], "RPBE": [13.0, 13.1, 13.1], "range": [4.8, 4.0, 3.4], "range_without_RPBE": [2.0, 1.6, 1.4]}}, "backward": {"rev-vdW-DF2_zero_point_change_to_the_top_eV": -0.03, "rev-vdW-DF2_prefactor_over_the_top_at_300_°C_per_s": "1.7e+13", "log10_rate_constant_per_s": {"rev-vdW-DF2": [-12.5, -7.9, -4.8], "r²SCAN+rVV10": [-15.3, -10.3, -6.7], "optB88-vdW": [-12.1, -7.6, -4.5], "RPBE": [-12.4, -7.8, -4.6], "range": [3.2, 2.7, 2.2], "range_without_RPBE": [3.2, 2.7, 2.2]}}, "from_the_gas": {"about": "Of an ideal gas that is trapped at every collision, and then either leaves or takes this step, on 15 sites a nm². It assumes a free way to where the path begins, which may be a ready hole in the layer, so the real chance may be orders of magnitude lower.", "collisions_per_site_and_s_at_10_Pa": [14000.0, 13000.0, 12000.0], "log10_chance_per_collision_if_the_way_in_is_free": {"rev-vdW-DF2": [0.0, 0.0, 0.0], "r²SCAN+rVV10": [0.0, 0.0, 0.0], "optB88-vdW": [0.0, 0.0, 0.0], "RPBE": [0.0, 0.0, 0.0], "range": [0.0, 0.0, 0.0], "range_without_RPBE": [0.0, 0.0, 0.0]}}}, "in_rev-vdW-DF2": {"apart": {"O2*": "O to 1 Ir (×2)", "O*": "O to 3 Ir"}, "along_the_path": {"before": {"eV_against_the_top_on_the_structures_mesh": -0.1, "parting_O1–O2_Å": 1.43, "bonded": "O to 1 Ir (×2)"}, "top": {"eV_against_the_top_on_the_structures_mesh": 0.0, "parting_O1–O2_Å": 1.69, "bonded": "O to 1 Ir (×2)"}, "after": {"eV_against_the_top_on_the_structures_mesh": -0.42, "parting_O1–O2_Å": 2.76, "bonded": "O to 1 Ir (×2)"}}, "at_the_top": {"bonds_to_the_slab_Å": {"O1–Ir(s)": [1.88], "O2–Ir(s)": [1.88]}, "bader_charge_e": -0.9, "bader_charges_e": {"O1": -0.45, "O2": -0.45}, "work_function_eV": {"the_layer_alone": 4.07, "with_it": 4.24}, "wavenumbers_cm-1": "379i 122 208 298 565 608", "to_the_nearest_spectators_Å": ["O1–O(l) 3.16", "O2–O(l) 3.21", "O2–H(l) 4.23"], "structure_Å": "O1 0.00 0.00 1.83; O2 -0.83 1.47 1.83; Ir(s) 0.27 -0.41 0.02; Ir(s) -1.06 1.92 0.03; O(l) 1.78 -2.60 2.04; O(l) -3.97 2.14 2.04; H(l) 2.06 4.29 3.08"}}, "notes": ["Some of the clean face's values are from a cell of another width."], "doubts": ["The barrier to getting through the layer from the gas has no estimate here, and may be what limits this step.", "Some of these results are doubtful; see the notes after them."], "notes_on_the_results": {"doubts": ["In rev-vdW-DF2 1 of 4 starts of O2* didn't stay as they were. The lowest of those became 2 O*, 1.06 eV below the given state, which may be short-lived."]}, "run_times": ["a search for a fragment's layers with the learned potential PET-MAD (276 atoms): 7,503 s on 16 vCPUs (AMD EPYC).", "anneals by molecular dynamics, and relaxations with a learned potential, and not DFT (192 atoms): 112 s on one shared H100.", "relaxations with a learned potential, and not DFT (192 atoms): 3 s on one shared H100.", "rev-vdW-DF2 relaxation of a slab in our DFT code, 4 runs (192 atoms): 478 to 902 s each on 16 vCPUs (AMD EPYC).", "a run of our DFT code that needed more memory, 3 runs (192 to 194 atoms): 279 to 340 s each on 16 vCPUs (AMD EPYC).", "rev-vdW-DF2 single point on a slab in our DFT code, with a search for lower electronic states, 3 runs (192 to 194 atoms): 755 to 6,760 s each on 32 vCPUs (AMD EPYC, Intel Xeon).", "a search for a fragment's poses with the learned potential PET-MAD (152 atoms): 382 s on 16 vCPUs (Intel Xeon).", "a search for a step's saddles with the learned potential PET-MAD, 2 runs (152 to 194 atoms): 1,173 to 3,725 s each on 16 vCPUs (AMD EPYC).", "a search for a fragment's poses among spectators with the learned potential PET-MAD (194 atoms): 562 s on 16 vCPUs (AMD EPYC).", "rev-vdW-DF2 search for a saddle and its ends in our DFT code, with the learned potential PET-MAD choosing the steps (194 atoms): 2,946 s on 16 vCPUs (AMD EPYC).", "r²SCAN+rVV10 single point on a slab in our DFT code, with a search for lower electronic states, 2 runs (192 to 194 atoms): 957 to 1,156 s each on 16 vCPUs (AMD EPYC, Intel Xeon).", "optB88-vdW single point on a slab in our DFT code, with a search for lower electronic states, 2 runs (192 to 194 atoms): 366 to 501 s each on 16 vCPUs (AMD EPYC, Intel Xeon).", "RPBE single point on a slab in our DFT code, with a search for lower electronic states, 2 runs (192 to 194 atoms): 283 to 291 s each on 16 vCPUs (AMD EPYC).", "rev-vdW-DF2 single point on a slab in our DFT code, with a search for lower electronic states (192 atoms): 160 s on 16 vCPUs (AMD EPYC).", "rev-vdW-DF2 force constants of an adsorbate by finite differences in our DFT code (194 atoms): 1,368 s on 16 vCPUs (Intel Xeon)."]}